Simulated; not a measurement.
{"formula": "Ca2Pt3Ge2", "space_group": "C2/m", "property": "orbital make-up of the electronic states", "method": {"name": "r²SCAN, with Löwdin's projections of the states", "program": "our DFT code", "known_error": "In our tests on 61 crystals, our DFT code and VASP agreed within 0.05 eV on a centre and 1 point on a share nine times in ten, but another choice of orbitals often changes a share by 10 to 60% of itself, and typically moves a centre by 0.1 eV, or by 0.3 for an early metal's d and 0.7 for a metal's p."}, "notes": ["Our DFT code projects the states on free atoms' orbitals, made orthogonal by Löwdin's method, and our own script averages over energy, so counts and shares are approximate.", "A shell's centre is the mean energy of the middle 80% of its filled states, over all its element's atoms, and its marks are the means around their 10% and 90% points. Its count includes its share of the bonds, so a formally empty shell has one too.", "Energies are from the Fermi level, and states are counted down to −12 eV, or −17 for Ge 4s and Ge 4p. A shell may have gaps between its marks, so its centre is a mean and needn't be a level. Weight in a distant band can pull a mark far out, and the centre too.", "Densities of states are of both spins, and are converged to about 5%, except beside narrow peaks and in dips. Those at the Fermi level are averaged over about 0.1 eV, so beside a steep edge they take in its tail.", "The rest of the states lies in shells that aren't named, such as most elements' outer s, or in no orbital, as between the atoms. Most metals' empty p shells aren't projected on, so their neighbours' counts and shares take in part of that weight.", "The empty d shell of Ca is projected on for the shares, and not for the counts.", "The d shell of Ca is wide enough to take in part of the neighbours' states, so its weight at the Fermi level can be too high.", "These states are calculated without spin–orbit coupling, which would split Pt 5d."], "values": {"filled_shells": {"Pt 5d": {"electrons_per_atom": 9.1, "centre_eV": -3.48, "lower_mark_eV": -5.4, "upper_mark_eV": -1.7}, "Ge 4s": {"electrons_per_atom": 1.6, "centre_eV": -9.12, "lower_mark_eV": -10.9, "upper_mark_eV": -2.4}, "Ge 4p": {"electrons_per_atom": 3.1, "centre_eV": -3.75, "lower_mark_eV": -6.3, "upper_mark_eV": -0.6}}, "states_at_the_fermi_level_per_eV_per_atom": 0.37, "mean_states_per_eV_per_atom_in_ranges_from_the_fermi_level": {"−1.5 to 0 eV": 0.41, "−0.3 to 0 eV": 0.41, "0 to 0.3 eV": 0.44, "0 to 1.5 eV": 0.41}, "shares_at_the_fermi_level_percent": {"Ge 4p": 34, "Pt 5d": 30, "Ca 3d": 19, "Ge 4s": 2, "the rest": 14}, "states_at_the_fermi_level_per_eV_per_atom_of_its_element": {"Ca 3d": 0.25, "Pt 5d": 0.26, "Ge 4s": 0.032, "Ge 4p": 0.45}}, "structure": {"cell": {"a": 10.691, "b": 3.904, "c": 7.138, "beta": 115.81}, "sites": [["Ca", "4i", 0.3743, 0, 0.2348], ["Pt", "2a", 0, 0, 0], ["Pt", "4i", 0.123, 0, 0.4367], ["Ge", "4i", 0.3462, 0, 0.7682]], "relaxed_in": "r²SCAN", "starting_structure": "a calculated one from the Alexandria database"}, "ground_state": {"method": "r²SCAN", "program": "our DFT code", "energy_above_hull_meV_per_atom": 97, "magnetic_order": "none"}, "notes_on_the_results": {"notes": ["Within 1.5 eV of the Fermi level the density of states, per eV and atom and averaged over about 0.1 eV, is highest (0.57) at the lower end of that range. Within 1.5 eV of the Fermi level it is lowest (0.26) at the upper end of that range."]}, "run_times": {"this_property": ["Our DFT code, r²SCAN single point with density of states, 2 runs (7 atoms, 11×11×11 k-mesh, 19×19×19 k-mesh for the density of states): 82 to 92 s each on 16 vCPUs (AMD EPYC).", "Of these, the runs added for the analysis of the shells (methods run: r²SCAN) used 22 vCPU-minutes.", "Of these, the runs added for the analysis of the Fermi level (methods run: r²SCAN) used 25 vCPU-minutes.", "A calculation may also rest on runs that weren't added for it."]}}